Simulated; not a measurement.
{"material": "amorphous Si₀.₈Nd₀.₂O₁.₉ on 4H-SiC", "family": "amorphous insulators on GaN and silicon carbide", "design": {"channel": "4H-SiC", "host": "Si", "guest": "Nd", "share": 0.2, "nitrogen": 0}, "what": "band alignment of amorphous Si₀.₈Nd₀.₂O₁.₉ on 4H-SiC(0001)", "method": "The line-up is the mean of 10 stacks in r²SCAN, and the insulator's edges are the median of 6 vibrating cells in dielectric-dependent PBE0. All were quenched with the learned potential PET-MAD. The channel's edges are HSE06's, with spin–orbit coupling. The code is our DFT code, but for the channel's lattice and spin–orbit shift and the permittivity, which are VASP's. The interfaces are abrupt, with no interlayer. A stack has a gap if r²SCAN gives it over 0.3 eV at its one k-point. The others are averaged in, and the barriers are unsound if they are the majority. The optical permittivity is from r²SCAN in VASP.", "check_against_measurements": {"summary": "Barriers for holes were compared with 18 photoemission values from three groups, mostly of simple oxides on GaN. A change of insulator within one group's values was 0.63 eV off, against 1.03 eV for predicting no change, but among the metal oxides alone it was hardly better than predicting no change. Barriers for electrons failed the same check (1.6 eV off, no better than no change), and oxynitrides, the interface's own dipole and the other properties are unchecked.", "properties": {"barrier for holes": {"bar": "missed, with an error in a change of 0.63 eV, where 0.5 was allowed and predicting no change gives 1.03", "least_change_taken_as_resolved": "0.65 eV"}}, "failed": {"barrier for electrons": "an error in a change of 1.63 eV, against a bar of 0.50 and 1.60 for predicting no change"}}, "known_limit": "Against 12 measured cases on GaN and SiC, ten of this method's conduction edges were within about 0.8 eV, as often high as low. MgO's was about 3 eV too low, and that of an oxide of Al and Ti 1.5 eV too high. So a change in the barrier for electrons between insulators was no better than predicting none. Where our DFT code holds a lanthanide's 4f shell in the core, it uses pslibrary's PAW files with an added f projector. That projector was set by agreement with VASP, so a repeat in VASP isn't wholly independent.", "caveats": ["The learned potential treated Nd as La. DFT has Nd with its 4f shell in the core, so the edges leave out any 4f levels.", "By our own rule, a cell is partly crystallised if its cations' strongest Bragg peak is over half a perfect crystal's. Glassy ones have 0.15 to 0.4 of it, and some lie between.", "The hybrid's gaps of these glasses can miss those of real films by about 2 eV either way. Silica's is 9.9 eV against a measured 8.9 (Afanas'ev and Stesmans, 2000), and MgO's barriers on GaN are 2.3 eV for holes and 0.1 for electrons, against a measured 1.2 and 2.8 (Supardan and colleagues, 2019)."], "against_photoemission": "This very pair wasn't compared. In the check's SiO₂ on 4H-SiC, the insulator's conduction edge over the channel's valence edge is 0.13 eV above one group's measured value, and the barrier for holes is 0.88 eV above one group's measured value. This design may miss by another amount.", "percent_of_stacks_with_a_gap": 100.0, "channel_gap_ev": 3.137, "values": {"electron_barrier_ev": 2.437, "hole_barrier_ev": 2.368, "insulator_gap_ev": 7.942, "density_g_cm3": 3.205, "optical_permittivity": 2.497}, "standard_errors_of_sampling": {"electron_barrier_ev": 0.155, "hole_barrier_ev": 0.165, "insulator_gap_ev": 0.096, "density_g_cm3": 0.027, "optical_permittivity": 0.016}, "partly_crystallised_but_counted_with_the_rest": {"stacks": "0 of 10", "cells_of_the_glass": "0 of 6"}, "definitions": "The barrier for holes is the channel's valence edge less the insulator's, and that for electrons is the insulator's conduction edge less the channel's. By our own rule, the glass's valence edge passes over one filled level for every 20 anions, which in oxides usually puts it 0.2 to 0.7 eV under the highest, and with nitrogen can put it further. Its conduction edge passes over up to as many empty levels that are spread over fewer than ten atoms.", "run_times": ["r²SCAN and HSE06 on the channel's crystal in our DFT code (8 atoms): 8 s on 16 vCPUs (Intel Xeon).", "melt, quench and vibrations of the glass with PET-MAD, 6 runs (116 atoms): 2,160 to 2,812 s each on 4 vCPUs (AMD EPYC).", "r²SCAN relaxation of the glass in our DFT code, 6 runs (116 atoms): 204 to 504 s each on 16 vCPUs (AMD EPYC, Intel Xeon).", "levels of the glass in our DFT code, once with HSE06 and twice with dielectric-dependent PBE0, 6 runs (116 atoms): 212 to 333 s each on 16 vCPUs (AMD EPYC).", "melt and quench of the insulator on the channel with PET-MAD, 10 runs (296 atoms): 753 to 2,595 s each on 16 vCPUs (AMD EPYC, Intel Xeon).", "r²SCAN relaxation of the stack in our DFT code, 10 runs (392 atoms): 276 to 676 s each on 16 vCPUs (AMD EPYC, Intel Xeon)."]}